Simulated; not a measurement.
{"material": "amorphous Sn₆₆Zn₂₉Si₅ oxide", "nominal_atomic_percent": {"O": 63.1, "Si": 1.85, "Sn": 24.35, "Zn": 10.7}, "how_its_cells_were_made": "The learned potential PET-MAD-S 1.6 cooled 6 melts of about 99 atoms (starting temperature 3300 to 4100 K) at 73 to 89 K/ps, with its pressure corrected to DFT's, to 45% of their starting temperature, and then to 300 K in a few ps. VASP, in r²SCAN+rVV10 without spin, then relaxed each glass's atoms and volume at 0 K. Springs kept the hot anions from pairing. So fast a quench leaves more disorder than a real glass has, and the composition may really crystallise or unmix.", "cell": "Number 4 of 6. One cell's values scatter about the glass's.", "atoms_in_the_cell": {"O": 63, "Si": 1, "Sn": 25, "Zn": 11}, "structure": {"method": "A learned potential's quench, last relaxed in r²SCAN+rVV10 by our DFT code.", "cubic_cell_side_angstrom": 10.77, "positions_angstrom": {"O": [[7.69, 4.15, 1.46], [1.09, 9.27, 10.12], [3.08, 6.96, 2.72], [4.6, 8.47, 5.22], [3.56, 9.25, 8.19], [5.56, 5.93, 4.95], [3.62, 0.39, 3.98], [0.01, 2.81, 7.02], [7.64, 3.19, 4.3], [7.03, 5.61, 9.47], [8.11, 5.99, 3.47], [9.45, 6.98, 9.57], [7.11, 0.05, 0.28], [3.67, 2.37, 9.47], [7.95, 4.86, 6.38], [3.0, 1.97, 1.86], [5.08, 2.54, 5.12], [9.4, 1.07, 5.59], [6.48, 7.29, 7.21], [8.88, 9.44, 9.63], [8.89, 1.63, 2.37], [9.83, 1.06, 8.7], [9.9, 4.16, 9.49], [2.75, 3.44, 6.67], [3.41, 10.71, 10.64], [0.6, 1.01, 2.95], [1.08, 7.55, 7.95], [0.81, 1.97, 0.29], [10.39, 6.88, 4.43], [4.6, 4.61, 10.39], [5.96, 7.08, 1.17], [7.65, 2.22, 7.31], [1.57, 0.96, 8.42], [2.15, 9.72, 2.07], [10.35, 9.57, 6.33], [5.47, 2.16, 1.01], [7.75, 8.4, 4.5], [7.73, 9.95, 7.47], [6.61, 0.17, 5.23], [3.83, 7.79, 10.73], [1.83, 8.56, 4.97], [10.19, 3.87, 4.68], [9.57, 9.94, 3.56], [9.0, 7.45, 6.72], [2.03, 3.26, 4.16], [8.4, 8.35, 1.42], [6.36, 8.3, 9.64], [5.03, 4.61, 2.73], [4.03, 0.81, 6.75], [5.81, 0.73, 8.61], [1.62, 4.24, 8.98], [10.76, 7.48, 1.75], [2.31, 4.48, 1.45], [5.25, 9.68, 2.16], [1.31, 6.61, 10.36], [5.36, 3.5, 7.81], [2.23, 6.01, 5.56], [1.53, 0.77, 5.52], [3.9, 6.29, 8.47], [10.55, 4.19, 1.96], [7.64, 2.37, 10.02], [10.29, 10.4, 1.09], [0.03, 5.53, 6.88]], "Si": [[9.89, 0.38, 2.5]], "Sn": [[0.2, 5.79, 8.88], [2.48, 7.93, 9.3], [0.36, 7.58, 6.09], [1.13, 4.29, 5.75], [0.14, 0.64, 6.95], [1.83, 10.24, 3.99], [10.12, 8.46, 0.1], [3.56, 4.16, 8.47], [3.61, 0.49, 8.7], [7.91, 0.5, 9.15], [8.03, 8.04, 8.39], [1.27, 2.94, 2.24], [5.92, 1.53, 6.65], [9.28, 7.79, 3.13], [1.51, 0.09, 0.52], [0.38, 2.61, 9.17], [3.71, 6.83, 4.56], [8.87, 3.05, 5.97], [8.93, 4.02, 3.03], [5.31, 6.52, 10.07], [6.63, 8.98, 0.79], [3.19, 1.97, 5.27], [7.47, 6.63, 5.52], [4.11, 3.63, 1.32], [8.43, 10.06, 5.54]], "Zn": [[5.87, 4.07, 4.38], [5.24, 10.01, 4.22], [6.78, 4.72, 7.83], [7.39, 1.9, 1.2], [3.68, 8.46, 1.75], [4.88, 8.34, 7.14], [8.21, 4.3, 10.37], [4.41, 0.6, 1.53], [6.58, 5.63, 2.19], [1.54, 6.25, 1.57], [5.68, 2.5, 9.73]]}}, "density": {"method": "The volume that VASP's r²SCAN+rVV10 gave after the learned potential's quench.", "known_error": "It was 4% from the measured density (root mean square) in 45 oxide glasses and dense films.", "g_per_cm3": 6.28}, "thermal_conductivity": {"method": "Calculated by the harmonic theory of Allen and Feldman, in r²SCAN+rVV10 without spin, by our plane-wave PAW DFT code. That relaxed the cell's atoms again at its volume, to 0.003 eV/Å, and found its force constants by perturbation theory, at 500 eV and Γ. They were interpolated to 4×4×4 wavevectors, with the long-ranged forces of the Born charges. A mode's diffusivity sums its couplings to the others by the heat flux, and we gave that sum's delta function a Gaussian's standard deviation of 1.1 meV, which is four spacings of the lower half of the modes. The modes have Bose–Einstein statistics, and the structure is frozen at every temperature. Anharmonicity, the long free paths of sound waves, any electrons' heat and a film's interfaces are left out.", "known_error": "It usually reads low, and it failed its check on films. For about 55 bulk oxide glasses at room temperature, it gave a median 0.8 of the measured value, and 0.65 to 1.1 for eight in ten. About a quarter of those were measured as diffusivities, which we multiplied by our own heat capacities. For 19 oxide and nitride films the median was 0.8 too, but that range was 0.5 to 1.6, and it predicted the changes between one laboratory's films no better than assuming none. In–Zn and In–Ga–Zn oxides read 0.45 to 0.75, and no oxide of Hf or Zr could be checked. Other temperatures are nearly unchecked, and the cold values can be much lower still, as Si₃N₄'s was at 100 K.", "cautions": ["Some of these results are doubtful; see the notes after them."], "at_300_k_w_per_m_k": 0.787, "along_x_y_and_z_at_300_k_w_per_m_k": [0.846, 0.786, 0.73], "by_temperature_w_per_m_k": {"100 K": 0.436, "150 K": 0.577, "200 K": 0.674, "250 K": 0.74, "300 K": 0.787, "400 K": 0.845, "500 K": 0.876, "600 K": 0.895}, "notes_on_the_results": {"cautions": ["In this cell, some interpolated modes away from Γ are imaginary, and are left out."]}}, "dielectric_response": {"method": "Perturbation theory in r²SCAN+rVV10 by our DFT code, on a shifted 2×2×2 mesh, with the ions' part from the harmonic modes at Γ. One soft mode can dominate that part in a cell.", "known_error": "These weren't themselves checked against measurements. In 356 oxide cells both constants were a median 2% above those of a method in VASP, whose static constant erred by about 25% against measured oxides. That one was 1.6 to 1.8 times too high for five of nine films with much La or Zr, and only 0.4 to 0.6 of the four highest measured constants, those of Nb₂O₅, SrTa₂O₆, LaLuO₃ and a bismuth borate.", "electronic_dielectric_constant": 4.19, "static_dielectric_constant": 28.5, "mean_born_charges_e": {"O": -2.06, "Si": 3.33, "Sn": 4.09, "Zn": 2.2}}, "run_times": ["r²SCAN+rVV10 relaxation, perturbation theory with a field and Allen–Feldman sums in our DFT code (100 atoms): 847 s on 16 vCPUs (AMD EPYC)."]}